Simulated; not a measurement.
{"film": "amorphous In–Ga oxide (In:Ga = 1:2)", "defect": "an oxygen vacancy", "method": "Plane-wave PAW DFT in VASP 6.6.1, with the potentials In_d, Ga_d_GW, Zn, O and H, at 450 eV, in a periodic amorphous cell of about 72 metal atoms, made self-consistent at the one k-point (¼, ¼, ¼). Each run begins with a rough one in PBEsol, which in a charged cell gives a BRMIX warning, as it starts from neutral atoms. Every run is a single point at a structure that r²SCAN relaxed in our DFT code, in a cell that a learned potential had quenched. A defect's structure is a minimum from a search about one site. It needn't be the lowest there, nor its charge the stable one. The cell has one defect for about 100 O, and a uniform background cancels any charge. Its O are matched to the perfect film's by the least movement, which also names any vacant site, and a distance from the defect is from the nearest of that site and its H. r²SCAN and LAK are meta-GGAs, and HSE06 is a screened hybrid. A hyperfine coupling, as ESR or ENDOR sees it, is between the cell's one unpaired electron and a nucleus, with the atoms at rest, scalar relativity and no spin–orbit coupling. It has an isotropic (Fermi contact) part and a dipolar one, and its principal values include both. The core's polarisation is included for O, and left out for the metals. The nuclear g-factors are 5.586 for ¹H, −0.758 for ¹⁷O, 1.231 for ¹¹⁵In, 1.344 for ⁶⁹Ga and 0.350 for ⁶⁷Zn, from PySCF's table. An atom's spin is that within its own sphere, so the atoms' spins add up to less than one, and H's small sphere holds only about 37% of a neutral H atom's. The spread is the share of the atoms over which the spin lies, by the participation ratio of their spins' sizes. The pattern's standard deviation is that in field of all the ESR lines together, resolved splittings included, from the couplings of all the cell's In, Ga and H, taken as those isotopes, over all directions, at a g of 2 and in a much greater field. It isn't one line's width, and where one nucleus gives most of it, ESR may see separate lines. In, Ga and Zn count as bonded to O within 2.65, 2.35 and 2.5 Å, and to H within 2.45, 2.2 and 2.25, and H to O within 1.3.", "film's_making": "The film is modelled by 8 cubic, periodic and stoichiometric cells of 180 atoms, with no surface and no hydrogen of their own. A learned potential cooled each from a melt, at 10 K/ps from 1,900 to 700 K, at no pressure. r²SCAN relaxed the cells to zero pressure, though a cube keeps a shear stress of about 1 GPa, and aged them: it put a vacancy (neutral, and +2) or a proton at each O, or a hydride beside each metal atom, relaxed, undid that and relaxed again, and kept any form that was over 0.04 eV lower with no O–O or metal–metal bond. A wider search can still find lower ones. A sputtered or ALD film isn't made so, and its structure may differ.", "known_errors": "Such a form is almost never the stable one, and many sites have none. Of about 2,100, 99% lay over the mean of the two neighbouring charges in HSE06, and a neutral H atom by 1.7 to 3.2 eV. In eight small radicals in r²SCAN, each element's largest principal values were on average within 3% of those of PySCF with all electrons. In another, whose spin lies in a p orbital of O, r²SCAN's isotropic part there was 50% too large, and HSE06's 4%. At a Zn with spin in its d shell, the core's term that is left out can exceed the isotropic coupling. In six defects' cells in r²SCAN, four k-points moved the largest isotropic coupling by at most 3%, though in three the gap closed, so a larger cell, which wasn't tried, might not hold the electron so. LAK's and HSE06's values are at r²SCAN's structure, and would differ at their own. No second code has repeated a film.", "lab_check": "Against the largest principal values at ten nuclei, of interstitial Zn in ZnSe, H in CaF₂, muonium in MgO and the radicals ZnH, GaO and InO, HSE06's median miss was 5%, with eight within 30%, which passes our bars of 15% and three quarters. r²SCAN's was 5%, and LAK's 6%. But the only Ga and In among them, in GaO and InO, were 46 and 68% too small in HSE06, 30 and 44% in r²SCAN, and 10 and 12% in LAK. We found no measured coupling of a vacancy, or in a film.", "series": "Hyperfine couplings: oxygen vacancies in amorphous In–Ga oxide (In:Ga = 1:2)", "cell": {"name": "cell 8, site 72", "atoms_with_no_defect": "In24 Ga48 O108", "side_Å": 13.18, "film's_density_g/cm³": 5.82}, "charge": "+1", "metals_about_the_vacant_site_in_the_perfect_film": "InGa2", "atoms_within_4_Å_of_the_defect_or_described_below,_by_their_numbers_in_this_cell,_xyz_in_Å": "the vacant site: 0.00 0.00 0.00; In 5: 0.39 1.72 -0.71; Ga 42: 0.09 -1.51 -1.16; O 165: 0.21 1.48 1.36; Ga 69: -0.97 0.29 2.12; O 117: -1.81 -1.09 -1.30; O 175: 1.78 -1.81 -0.29; O 89: -1.69 2.04 -1.34; O 163: -1.44 -1.53 2.21; Ga 25: -2.20 0.48 -2.19; O 167: -0.26 -3.24 -0.39; O 120: -2.60 1.07 1.85; O 80: 0.49 -1.68 -2.94; O 140: 0.89 1.98 -2.78; O 162: 2.29 2.68 -0.26; Ga 40: -1.43 -3.16 1.28; Ga 53: 3.47 -1.18 -0.81; O 159: -0.15 0.17 3.83; O 118: 3.83 0.18 0.43; Ga 32: 1.61 -3.53 0.51; In 4: -3.41 3.33 -1.46; In 7: 2.86 2.21 -3.29", "electrons": "one more than O²⁻, OH⁻, H⁻ and H₂ need", "spin's_spread": {"r²SCAN": 0.051, "LAK": 0.051, "HSE06": 0.045}, "atom_with_the_most_spin_in_its_sphere": {"r²SCAN": "In 5", "LAK": "In 5", "HSE06": "In 5"}, "nuclei,_which_are_any_H_and_the_atoms_with_the_most_spin_or_contact_density": [{"nucleus": "¹¹⁵In of atom 5", "neighbours": "O at 2.09, 2.15, 2.18 and 2.20 Å; nearest metal Ga at 3.23 Å", "from_the_defect_Å": 1.9, "in_the_perfect_film": "O at 2.11, 2.13, 2.14, 2.16 and 2.18 Å; nearest metal Ga at 3.10 Å", "moved_from_there_Å": 0.36, "spin_in_s,_p_and_d": {"r²SCAN": "0.073 0.052 0.014", "LAK": "0.073 0.057 0.013", "HSE06": "0.085 0.054 0.015"}, "isotropic_coupling_MHz": {"r²SCAN": 2241, "LAK": 2088, "HSE06": 2368}, "principal_values_MHz": {"r²SCAN": [2177, 2183, 2363], "LAK": [2019, 2023, 2221], "HSE06": [2300, 2304, 2500]}}, {"nucleus": "⁶⁹Ga of atom 42", "neighbours": "O at 1.84, 1.93, 1.93 and 1.95 Å; nearest metal Ga at 3.03 Å", "from_the_defect_Å": 1.9, "in_the_perfect_film": "O at 1.85, 1.87, 1.93, 1.96 and 2.04 Å; nearest metal Ga at 3.05 Å", "moved_from_there_Å": 0.12, "spin_in_s,_p_and_d": {"r²SCAN": "0.045 0.048 0.011", "LAK": "0.045 0.046 0.011", "HSE06": "0.045 0.048 0.012"}, "isotropic_coupling_MHz": {"r²SCAN": 881, "LAK": 886, "HSE06": 849}, "principal_values_MHz": {"r²SCAN": [845, 848, 949], "LAK": [848, 849, 962], "HSE06": [814, 816, 919]}}, {"nucleus": "¹⁷O of atom 165", "neighbours_(and_how_many_O_each_metal_has)": "Ga at 1.83 Å (4 O), In at 2.09 Å (4 O), Ga at 2.11 Å (5 O)", "from_the_defect_Å": 2.02, "in_the_perfect_film": "Ga at 2.00 Å (5 O), Ga at 2.09 Å (5 O), In at 2.11 Å (5 O), In at 2.36 Å (6 O)", "moved_from_there_Å": 0.84, "spin_in_s,_p_and_d": {"r²SCAN": "0.007 0.059 0.000", "LAK": "0.007 0.063 0.000", "HSE06": "0.007 0.057 0.000"}, "isotropic_coupling_MHz": {"r²SCAN": -62.0, "LAK": -62.5, "HSE06": -63.4}, "principal_values_MHz": {"r²SCAN": [-50.2, -50.8, -85.2], "LAK": [-50.8, -51.6, -85.1], "HSE06": [-51.6, -52.0, -86.6]}}, {"nucleus": "¹⁷O of atom 117", "neighbours_(and_how_many_O_each_metal_has)": "Ga at 1.84 Å (4 O), Ga at 1.93 Å (4 O), Ga at 1.95 Å (4 O)", "from_the_defect_Å": 2.48, "in_the_perfect_film": "Ga at 1.83 Å (4 O), Ga at 1.88 Å (4 O), Ga at 2.04 Å (5 O)", "moved_from_there_Å": 0.3, "spin_in_s,_p_and_d": {"r²SCAN": "0.009 0.042 0.000", "LAK": "0.009 0.046 0.000", "HSE06": "0.009 0.039 0.000"}, "isotropic_coupling_MHz": {"r²SCAN": -81, "LAK": -84, "HSE06": -82}, "principal_values_MHz": {"r²SCAN": [-72, -73, -98], "LAK": [-75, -75, -101], "HSE06": [-74, -74, -99]}}, {"nucleus": "¹¹⁵In of atom 4", "neighbours": "O at 2.03, 2.06, 2.10 and 2.16 Å; nearest metal Ga at 3.19 Å", "from_the_defect_Å": 4.99, "in_the_perfect_film": "O at 2.05, 2.06, 2.13, 2.15 and 2.55 Å; nearest metal Ga at 3.19 Å", "moved_from_there_Å": 0.14, "spin_in_s,_p_and_d": {"r²SCAN": "0.004 0.003 0.001", "LAK": "0.003 0.003 0.001", "HSE06": "0.004 0.004 0.001"}, "isotropic_coupling_MHz": {"r²SCAN": 113, "LAK": 91, "HSE06": 102}, "principal_values_MHz": {"r²SCAN": [109, 109, 122], "LAK": [87, 87, 100], "HSE06": [98, 98, 111]}}, {"nucleus": "¹¹⁵In of atom 7", "neighbours": "O at 2.04, 2.05, 2.05 and 2.15 Å; nearest metal Ga at 3.10 Å", "from_the_defect_Å": 4.89, "in_the_perfect_film": "O at 2.05, 2.05, 2.06 and 2.15 Å; nearest metal Ga at 3.08 Å", "moved_from_there_Å": 0.07, "spin_in_s,_p_and_d": {"r²SCAN": "0.004 0.001 0.000", "LAK": "0.003 0.001 0.000", "HSE06": "0.003 0.001 0.000"}, "isotropic_coupling_MHz": {"r²SCAN": 111, "LAK": 81, "HSE06": 93}, "principal_values_MHz": {"r²SCAN": [110, 110, 115], "LAK": [79, 79, 84], "HSE06": [91, 91, 96]}}], "ESR_pattern's_standard_deviation_mT": {"whole": {"r²SCAN": 233.5, "LAK": 217.8, "HSE06": 246.0}, "without_the_nucleus_that_adds_most": {"r²SCAN": 39.4, "LAK": 37.9, "HSE06": 37.2}}, "run_times": ["r²SCAN single point with spin, and hyperfine couplings, in VASP (179 atoms): 2,287 s on 16 vCPUs (AMD EPYC).", "LAK single point with spin, and hyperfine couplings, in VASP (179 atoms): 1,769 s on 16 vCPUs (Intel Xeon).", "HSE06 single point with spin, and hyperfine couplings, in VASP (179 atoms): 4,078 s on 32 vCPUs (AMD EPYC)."]}